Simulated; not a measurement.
{"formula": "Mn7SiO12", "space_group": "I4_1/acd", "property": "relaxed structure and ground state", "method": {"name": "r²SCAN0", "program": "dft", "in_general": "The crystal is relaxed with density functional theory in a plane-wave PAW code, using r²SCAN0, a hybrid of r²SCAN with a quarter of exact exchange, with spin. DFT starts from a learned potential's guess (PET-MAD or PET-OMat) where that lies near the starting structure, and from the starting structure too where the guess goes far. A few collinear magnetic orders are tried wherever a moment survives, and the relaxation keeps the starting symmetry unless such an order lowers it. All this is at 0 K, for perfectly ordered crystals, without zero-point energy, spin–orbit coupling, a Hubbard U or long-range dispersion forces. Here r²SCAN relaxes each crystal first and searches its magnetic orders. r²SCAN0 then relaxes it again on a coarser k-mesh, and its energy is corrected to the usual mesh by the change that r²SCAN shows between the two. In HSE06, where we tested it, that leaves an error of about 2 meV per atom in an insulator, and up to 20 in a metal. Where both functionals give a crystal no moments and a gap of over 0.15 eV, and r²SCAN shows that the coarser mesh displaces its structure, that is corrected in the same way."}, "structure": {"origin_choice": 2, "cell": {"a": 9.387, "c": 18.594}, "sites": [["Mn", "8b", 0, 0.25, 0.125], ["Mn", "16c", 0, 0, 0], ["Mn", "16e", 0.0345, 0, 0.25], ["Mn", "16f", 0.2325, 0.4825, 0.125], ["Si", "8a", 0, 0.25, 0.375], ["O", "32g", 0.0773, 0.134, 0.9252], ["O", "32g", 0.1051, 0.0991, 0.6955], ["O", "32g", 0.1451, 0.0729, 0.0565]], "relaxed_in": "r²SCAN0", "starting_structure": "a measured one from the Crystallography Open Database", "before_relaxation": {"space_group": "I4_1/acd", "origin_choice": 2, "cell": {"a": 9.427, "c": 18.695}, "sites": [["Mn", "8b", 0, 0.25, 0.125], ["Mn", "16c", 0, 0, 0], ["Mn", "16e", 0.0337, 0, 0.25], ["Mn", "16f", 0.2326, 0.4826, 0.125], ["Si", "8a", 0, 0.25, 0.375], ["O", "32g", 0.078, 0.134, 0.9254], ["O", "32g", 0.105, 0.1003, 0.6961], ["O", "32g", 0.1452, 0.0734, 0.0568]]}}, "values": {"volume_Å3_per_atom": 10.24, "density_g_per_cm3": 4.9, "formation_energy_eV_per_atom": -2.271, "band_gap_eV": 2.88, "least_direct_gap_eV": 2.93, "magnetic_order": "ferromagnetic", "net_spin_moment_μB_per_formula_unit": 29.0, "largest_atomic_spin_moment_μB": 4.31}, "measured": ["Measured at an unlisted temperature: a = 9.427 Å and c = 18.695 Å (Miletich et al., Physics and Chemistry of Minerals, 1998; COD 9006542). The relaxed volume is 1.4% smaller. In the measured cell, the relaxed fractional coordinates put every atom within 0.02 Å of its measured place."], "notes_on_the_results": {"notes": ["Relaxed Mn₇SiO₁₂: space group I4_1/acd, 80 atoms in the primitive cell, 10.24 Å³ per atom, 4.90 g/cm³", "Neighbours: Mn1 has 8 O (4 at 2.17 and 4 at 2.50 Å). Mn2 has 6 O (2 at 1.85, 2 at 2.01 and 2 at 2.21 Å) [MnO₆ octahedron, uneven bonds, angles 81 to 99°]. Mn3 and Mn4 have 6 O (4 at 1.90 to 1.97 and 2 at 2.24 to 2.27 Å). Si has 4 O at 1.61 Å [SiO₄ tetrahedron]. O1 has 1 Si at 1.61 Å and 3 Mn (1 at 2.01, 1 at 2.24 and 1 at 2.27 Å). O2 has 4 Mn (2 at 1.90 to 1.93 and 2 at 2.17 to 2.21 Å, the nearest two 126° apart). O3 has 4 Mn (3 at 1.85 to 1.97 and 1 at 2.50 Å). The shortest Mn–Mn distance is 3.09 Å and Mn–Si 3.30 Å.", "Formation energy: −2.271 eV per atom, from antiferromagnetic δ-Mn (space group Im-3m, not its usual form), Si (space group Fd-3m) and O₂ molecules.", "Magnetism: undecided, since a doubled cell would be over our limit of 80 atoms, and so no order that alternates from cell to cell was tried. The results here are for the lowest order that was found without doubling the cell, which is ferromagnetic, with a net moment of 29.00 μB per formula unit (μ₀M = 1.650 T). That doubt is from r²SCAN's search. The moments within atomic spheres, whose radii are about 0.4 of each atom's shortest bond and so grow with it, are Mn1 4.31, Mn2 3.33, Mn3 3.41, Mn4 3.41, O1 0.09, O2 0.05 μB. r²SCAN searched the magnetic orders from 15 collinear starts, and its best with opposed spins was then relaxed in r²SCAN0 too. In r²SCAN0 that lies 15.4 meV per Mn above parallel spins.", "r²SCAN had relaxed the crystal to 10.42 Å³ per atom.", "Band gap (r²SCAN0): 2.88 eV, indirect, from a point near k = (0.33, 0, 1) to a point near k = (0.45, 0.45, 0). Both edges belong to the majority spin. The least direct gap within one spin is 2.93 eV, at a point near k = (0.33, 0, 1). On this structure r²SCAN's gap is 0.52 eV, and direct, at a point near k = (0.43, 0.43, 0). Here k is in the reciprocal axes of the conventional cell."]}, "run_times": {"this_calculation": ["The learned potential PET-OMat, first guess at the structure, which DFT may not use (80 atoms): 14 s on 4 vCPUs (AMD EPYC).", "r²SCAN single point, 24 runs (80 atoms, spin-polarised): from 16 s (9 k-points) to 2.5 min (75 k-points) on 16 vCPUs, summing to 17 min.", "r²SCAN relaxation, 4 runs (80 atoms, spin-polarised): from 41 s (3×3×3 k-mesh, 5 steps) to 3.6 min (75 k-points, 9 steps) on 16 vCPUs, summing to 7.8 min.", "r²SCAN0 single point, 3 runs (80 atoms, 9 k-points, spin-polarised): 61 s to 3.5 min each on 32 vCPUs, summing to 6.2 min.", "PBEsol+U single point, 4 runs (80 atoms, 9 k-points, spin-polarised): 69 to 70 s each on 4 vCPUs (Intel Xeon), summing to 4.7 min.", "PBEsol+U search for the lowest filling of the orbitals, 2 runs (80 atoms, 9 k-points, spin-polarised, light settings): 2.2 to 3.4 min each on 4 vCPUs (Intel Xeon).", "r²SCAN0 single point, 2 runs (80 atoms, 9 k-points, spin-polarised): 18 to 23 min each on 32 vCPUs (Intel Xeon).", "r²SCAN0 relaxation, 2 runs (80 atoms, 9 k-points, spin-polarised, 6 steps): 12 to 14 min each on 32 vCPUs (Intel Xeon).", "r²SCAN single point with band energies, 3 runs (80 atoms, 75 k-points, spin-polarised): from 92 s (bands at 26 k-points) to 2.2 min (bands at 41 k-points) on 16 vCPUs (AMD EPYC), summing to 5.7 min.", "r²SCAN0 single point with band energies (80 atoms, 9 k-points, bands at 3 k-points, spin-polarised): 2.2 min on 32 vCPUs (AMD EPYC).", "Together these used 50 vCPU-hours."]}}